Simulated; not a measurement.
{"formula": "Rb3Li3As2", "space_group": "R-3m", "property": "orbital make-up of the electronic states", "method": {"name": "r²SCAN+rVV10, with Löwdin's projections of the states", "program": "our DFT code", "known_error": "In our tests on 61 crystals, our DFT code and VASP agreed within 0.05 eV on a centre and 1 point on a share nine times in ten, but another choice of orbitals often changes a share by 10 to 60% of itself, and typically moves a centre by 0.1 eV, or by 0.3 for an early metal's d and 0.7 for a metal's p."}, "notes": ["Our DFT code projects the states on free atoms' orbitals, made orthogonal by Löwdin's method, and our own script averages over energy, so counts and shares are approximate.", "A shell's centre is the mean energy of the middle 80% of its filled states, over all its element's atoms, and its marks are the means around their 10% and 90% points. Its count includes its share of the bonds, so a formally empty shell has one too.", "Energies are from the valence-band top, and states are counted down to −17 eV. A shell may have gaps between its marks, so its centre is a mean and needn't be a level. Weight in a distant band can pull a mark far out, and the centre too.", "The shares of the highest filled and the lowest empty state are means over any states that are degenerate with them. Those within 0.3 eV can differ, since a flatter band nearby can outweigh that state.", "These states are calculated without spin–orbit coupling, which would split Rb 4p.", "The remaining notes are on the crystal's structure and ground state.", "The gap in r²SCAN+rVV10 is typically 20 to 30% too narrow, by our tests."], "caution": "Some of these results are doubtful; see the notes after them.", "structure": {"cell": {"a": 6.158, "c": 22.237}, "sites": [["Rb", "3a", 0, 0, 0], ["Rb", "6c", 0, 0, 0.3989], ["Li", "9d", 0.5, 0, 0.5], ["As", "6c", 0, 0, 0.2438]], "relaxed_in": "r²SCAN+rVV10", "starting_structure": "a calculated one, made by putting other elements into a structure from the Materials Project or the Crystallography Open Database and relaxing it with the learned potential PET-OMat"}, "values": {"filled_shells": {"Rb 4p": {"electrons_per_atom": 6.0, "centre_eV": -11.61, "lower_mark_eV": -12.2, "upper_mark_eV": -11.3}, "As 4s": {"electrons_per_atom": 1.7, "centre_eV": -8.57, "lower_mark_eV": -8.7, "upper_mark_eV": -8.4}, "As 4p": {"electrons_per_atom": 4.8, "centre_eV": -0.44, "lower_mark_eV": -1.0, "upper_mark_eV": -0.1}}, "shares_within_0.3_eV_of_the_valence_band_top_percent": {"As 4p": 91, "the rest": 9}, "shares_within_0.3_eV_of_the_conduction_band_bottom_percent": {"As 4s": 23, "As 4p": 10, "the rest": 67}, "shares_of_the_highest_filled_state_percent": {"As 4p": 95, "the rest": 4}, "shares_of_the_lowest_empty_state_percent": {"As 4s": 25, "As 4p": 3, "the rest": 72}}, "ground_state": {"method": "r²SCAN+rVV10", "program": "our DFT code", "energy_above_hull_meV_per_atom": 30, "magnetic_order": "none"}, "notes_on_the_results": {"notes": ["The highest energy at which Rb 4p holds most of the states is −11.27 eV, and the next band begins 2.55 eV above that.", "The rest of the states lies in shells that aren't named, such as most elements' outer s, or in no orbital, as between the atoms. At the conduction-band bottom it is so large that the named shells are a poor description. Most metals' empty p shells aren't projected on, so their neighbours' counts and shares take in part of that weight."]}, "run_times": {"this_property": ["Our DFT code, r²SCAN+rVV10 single point with density of states (8 atoms, 5×5×5 k-mesh, 11×11×11 k-mesh for the density of states): 17 s on 16 vCPUs (Intel Xeon)."]}}